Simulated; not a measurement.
{"formula": "Ba3CuRu2O9", "space_group": "P2_1/m", "property": "band gap", "method": {"name": "HSE06, without phonons or spin–orbit coupling", "program": "dft", "known_error": "In our tests on 44 magnetic insulators of 3d metals, HSE06 missed the measured gap, mostly an edge of absorption, by 0.7 eV on average, and was usually too wide."}, "notes": ["Whether the gap is direct is judged in the zone of the magnetic cell, which is twice as large as the crystal's primitive cell and folds its bands.", "Excitations within a partly filled d shell can absorb light far below this gap.", "The remaining notes are on the crystal's structure and ground state.", "r²SCAN can choose the wrong magnetic order, or give one to a crystal that really has none."], "caution": "The crystal's structure or ground state is in some doubt; see the notes after the results.", "structure": {"cell": {"a": 5.652, "b": 14.193, "c": 5.851, "beta": 118.82}, "sites": [["Ba", "2e", 0.0318, 0.25, 0.0429], ["Ba", "4f", 0.3123, 0.5917, 0.6421], ["Cu", "2a", 0, 0, 0], ["Ru", "4f", 0.3642, 0.1534, 0.709], ["O", "2e", 0.0639, 0.25, 0.5676], ["O", "2e", 0.5096, 0.25, 0.0088], ["O", "2e", 0.5128, 0.25, 0.5583], ["O", "4f", 0.2002, 0.0782, 0.865], ["O", "4f", 0.212, 0.0837, 0.3982], ["O", "4f", 0.292, 0.592, 0.13]], "relaxed_in": "r²SCAN", "starting_structure": "a calculated one from the Materials Project"}, "values": {"band_gap_eV": 2.66, "gap_type": "indirect, but nearly direct", "least_direct_gap_eV": 2.68}, "ground_state": {"method": "r²SCAN", "program": "dft", "energy_above_hull_meV_per_atom": 0, "band_gap_eV": 1.0, "magnetic_order": "antiferromagnetic", "kind_of_order_is_decided_in_this_method": false}, "notes_on_the_results": {"notes": ["The remaining notes are on the crystal's structure and ground state.", "The crystal's relaxation began in space group Cmcm with 30 atoms in the primitive cell, and didn't keep that symmetry.", "The magnetic order is undecided, since the lowest states are too close to rank with confidence.", "The ground state leaves out spin–orbit coupling, which is strong on Ru, and can change or remove the moments, and with them the order and any gap."]}, "run_times": {"this_property": ["HSE06 single point with band energies (60 atoms, 8 k-points, bands at 3 k-points, spin-polarised): 16 min on 32 vCPUs (AMD EPYC)."]}}